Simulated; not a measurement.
{"formula": "NbMn4Ir", "space_group": "F-43m", "property": "altermagnetism and spin splitting", "method": {"name": "r²SCAN", "program": "dft", "known_error": "Its classing of a given order agreed with a second analysis for all 137 antiferromagnets in our tests, so it is as sure as the calculated order and structure."}, "notes": ["The values leave out spin–orbit coupling.", "The remaining notes are on the crystal's structure and ground state.", "r²SCAN can give a metal moments that are too large, or that the real one lacks, and can choose the wrong order."], "caution": "Some of these results are doubtful; see the notes after them.", "structure": {"cell": {"a": 6.915}, "sites": [["Nb", "4a", 0, 0, 0], ["Mn", "16e", 0.6234, 0.6234, 0.6234], ["Ir", "4c", 0.25, 0.25, 0.25]], "relaxed_in": "r²SCAN", "starting_structure": "a calculated one from the Alexandria database"}, "values": {"is_altermagnet": false, "largest_spin_moment_within_a_sphere_μB": 2.95, "best_other_order_less_best_altermagnet_meV_per_magnetic_atom": -0.9}, "ground_state": {"method": "r²SCAN", "program": "dft", "energy_above_hull_meV_per_atom": 181, "magnetic_order": "antiferromagnetic"}, "notes_on_the_results": {"notes": ["In the calculated order, spins are opposed in 2/3 of the Mn–Mn pairs at 2.41 Å and in none at 2.48 Å. The real crystal's pattern can be another.", "It isn't an altermagnet, since a translation takes one spin's atoms to the other's, which makes the two spins' bands the same at every k-point. Of the orders that were searched, the best altermagnet lies within 4 meV per Mn of it, which is too close to rank.", "The remaining notes are on the crystal's structure and ground state.", "In its magnetic order, a distortion strains the crystal by up to 1.4% and shifts atoms by up to 0.05 Å, which is averaged out in the structure that is given."]}}